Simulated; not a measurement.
{"property": "adsorption energy", "adsorbate": "CpH", "adsorbate_name": "cyclopentadiene", "adsorbate_formula": "C5H6", "surface": "α-cristobalite SiO₂(101) with 4.9 single silanols per nm²", "series": ["Adsorption of the cyclopentadienes on α-cristobalite SiO₂(101) with 4.9 single silanols per nm², changing the alkyl groups", "Adsorption of CpH on the metals, nitrides and oxides that meet in selective deposition, changing the surface"], "definition": "The energy of the slab with one adsorbate, less those of the relaxed clean slab and the free adsorbate, so that a negative one means binding. It has no zero-point, thermal or spin–orbit term.", "method": "Plane-wave PAW DFT, with a dipole correction and Gaussian smearing of 0.01 eV, extrapolated to none. r²SCAN+rVV10 relaxed the slabs at a cutoff of 570 eV with the Γ point. rev-vdW-DF2, RPBE-D3, HSE06-D3 and ωB97M-V are self-consistent single points on those structures, at 510 eV (570 for ωB97M-V). D3 is the dftd3 library's, with zero damping for RPBE and Becke–Johnson damping for HSE06. The free adsorbate is in a box, at Γ, relaxed from a conformer that the learned potential OrbMol chose. The DFT code's cutoffs are the middle of a smooth edge, and its single points have its search for lower electronic states. The slab's runs have no spin, and that with the adsorbate was tested for a magnetic state.", "slab": "The slab was cut from the bulk crystal, with two sheets of tetrahedra. Its lowest layers are held at the bulk's places, and their cut bonds are capped with H. Its top was annealed with the learned potential PET-MAD-S 1.6, and r²SCAN+rVV10 then chose among several forms. Its cell has 64 O, 32 Si and 16 H, and one adsorbate on one side, which is 0.61 per nm².", "search": "The learned potential PET-MAD with D3 and another learned potential proposed poses from 240 starts and 54 further moves. DFT took a few steps in 10 trials, and went on to relax 4. The search was for the whole molecule, and didn't look for its reactions, whose products may lie much lower. Starts were put in contact, so a barrier may lie between the gas and a structure here.", "known_errors": "Against 14 measured energies of small molecules on hydroxylated silica, r²SCAN+rVV10 failed our check. It missed them by 0.51 eV on average (95% of their mean), mostly binding too strongly, and changes between like cases by 0.30 eV (326%). The other methods' errors in the energies were 83% in rev-vdW-DF2, 78% in RPBE-D3, 101% in HSE06-D3 and 93% in ωB97M-V. All but one of those cases set a powder against the best site of a small patch of glass, which has deep hollows and strained Si. They leave out additions across a Si–O bond, by a rule made after the first results. On quartz, the one crystal, r²SCAN+rVV10's error was 5%. In 76 adsorptions of molecules on silicon and, less often, its oxide and nitride, mostly weak ones, the mean differences from our values corrected to CCSD(T) were 8% (0.05 eV) for r²SCAN+rVV10, 10% for rev-vdW-DF2, 12% for ωB97M-V, 15% for RPBE-D3 and 17% for HSE06-D3. In 70 random cases, two searches that were at least as thorough as this one differed by over 0.05 eV in five (by up to 1.2 eV, or about 50%), and in a sixth only one of them found a minimum with the molecule whole. So a lower structure is missed in a few per cent or more. In 25 cases, 1.3 to 2 times the area moved the energy by 0.02 eV on average (1%), and 0.19 at most. In 27 cases on nine crystalline faces, a slab half as thick again moved it by 0.01 eV on average (1%) and 0.08 at most, but on rutile TiO₂(110) the thickness moved it by up to 0.3 eV (12%).", "adsorption_energy_eV": {"r²SCAN+rVV10": -0.55, "rev-vdW-DF2": -0.49, "RPBE-D3": -0.52, "HSE06-D3": -0.59, "ωB97M-V": -0.55}, "agreement": "The 5 functionals agree on the sign. They span 0.10 eV, or 18% of r²SCAN+rVV10's value.", "log10_of_the_desorption_rate_per_s": {"about": "Only an estimate, which takes the binding energy for the barrier. Its prefactor of 1e16 per second is assumed, and could be off by two or three powers of ten. Each 0.1 eV of error in the energy is about another, and r²SCAN+rVV10 mostly binds too strongly, so the true rate is probably higher, and may lie outside the range. A reaction may come first.", "150 °C": {"r²SCAN+rVV10": 9, "range_over_the_functionals": [9, 10]}, "300 °C": {"r²SCAN+rVV10": 11, "range_over_the_functionals": [11, 12]}}, "in_r²SCAN+rVV10": {"geometry": {"about": "A bond here is a distance within 0.4 Å of the sum of two covalent radii, or 0.3 Å with H.", "binding": "No atom of it is within bonding distance of the surface, and it has no ordinary hydrogen bond.", "pair_that_comes_nearest_to_a_bond_ang": {"adsorbate C to surface H": 2.2}, "height_of_its_lowest_C_over_the_outermost_O_ang": 1.06, "largest_move_in_the_slab_but_for_H_ang": {"O": 0.34}, "shortest_distance_to_its_periodic_images_ang": 8.84}, "parts_of_the_energy_eV": {"straining_the_slab": 0.06, "straining_the_adsorbate": 0.0, "joining_the_two_in_those_shapes": -0.61}, "rVV10's_term_within_the_whole_eV": -0.23, "bader_charges_e": {"net_on_the_adsorbate's_atoms": 0.04}, "dipole_of_the_free_adsorbate_debye": 0.54, "shift_of_the_vacuum_level_on_adsorption_eV": -0.13, "structure": {"about": "In Å, from the slab's nearest atom, with z along the outward normal.", "cell_ang": [[12.857, 0.0, 0.0], [-2.052, 12.692, 0.0], [0.0, 0.0, 29.0]], "adsorbate": ["C -0.41 -0.88 1.97", "C -0.43 -1.94 1.13", "C -1.84 -2.14 0.66", "C -2.60 -1.04 1.33", "C -1.75 -0.32 2.09", "H 0.46 -0.50 2.49", "H 0.40 -2.57 0.86", "H -1.93 -2.10 -0.43", "H -2.21 -3.13 0.95", "H -3.66 -0.88 1.20", "H -2.01 0.54 2.69"], "nearest_atoms_of_the_slab": ["H 0.00 0.00 0.00", "O -1.49 -0.67 -2.59", "O -3.99 -0.80 -1.76", "O -2.86 -4.10 -2.21", "O -0.27 -3.98 -1.76", "O -1.89 -5.68 -0.42", "O -5.55 -2.54 -0.42", "O 0.15 0.54 -0.80", "Si -1.54 -4.98 -1.85", "Si 0.02 -0.22 -2.23", "Si -2.96 -0.01 -2.73", "O 0.86 -1.61 -2.25", "H -5.33 -3.47 -0.36", "Si -5.26 -1.80 -1.84", "Si 0.76 -3.16 -2.70", "H -4.21 -5.88 -0.42", "H -1.53 -6.56 -0.26", "O 3.93 -2.69 -0.74"]}}, "orbital_levels_from_the_vacuum_eV": {"about": "A thin slab's edges differ from a thick crystal's, and may be those of either face. An empty level within 1.2 eV of the vacuum is left out.", "r²SCAN+rVV10": {"clean_slab_over_the_whole_zone": {"highest_filled": -8.31, "lowest_empty": -1.59}, "free_adsorbate": {"highest_filled": -5.47, "lowest_empty": -1.32}, "with_the_adsorbate_on_the_mesh": {"highest_filled": -5.95, "lowest_empty": -1.82, "shares_of_those_on_the_adsorbate": [0.95, 0.95]}}, "HSE06": {"clean_slab_over_the_whole_zone": {"highest_filled": -9.17, "lowest_empty": -1.4}, "free_adsorbate": {"highest_filled": -5.97}, "with_the_adsorbate_on_the_mesh": {"highest_filled": -6.41, "lowest_empty": -1.41, "shares_of_those_on_the_adsorbate": [0.95, 0.94]}}}, "runs_below": "They are those on the slab with its adsorbate, and any that ran out of memory. The references' had like inputs, and are left out with their warnings. The first steps were stopped after six on purpose, which the DFT code can call a failure.", "run_times": ["relaxations with a learned potential, and not DFT (123 atoms): 41 s on one shared H100.", "search for poses with the learned potential PET-MAD-S 1.6.0 and D3 (123 atoms): 1,625 s on 16 vCPUs (AMD EPYC).", "r²SCAN+rVV10 first steps from several poses in the DFT code, 3 runs (123 atoms): 218 to 418 s each on 8 vCPUs (AMD EPYC).", "r²SCAN+rVV10 relaxation, 4 runs (123 atoms): 139 to 265 s each on 8 vCPUs (AMD EPYC).", "r²SCAN+rVV10 single point, 2 runs (123 atoms): 612 to 699 s each on 8 vCPUs (Intel Xeon).", "rev-vdW-DF2 and RPBE single points (123 atoms): 83 s on 8 vCPUs (Intel Xeon).", "HSE06 single point (123 atoms): 16 s on one H200.", "ωB97M-V single point (123 atoms): 29 s on one H200."]}